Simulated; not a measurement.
{"material": "amorphous Ge₂₆Te₄₀Se₃₄", "nominal_atomic_percent": {"Ge": 26.0, "Se": 34.0, "Te": 40.0}, "how_its_cells_were_made": "A learned potential (a NEP) cooled 6 melts of about 100 atoms (starting temperature 1200 K) at 0.7 K/ps, under 0.3 GPa, and another, PET-MAD, annealed them. VASP, in r²SCAN+rVV10 without spin, then relaxed each glass's atoms and volume at 0 K. The melts were cooled under a load, which was chosen to bring six trial glasses near their measured densities. So fast a quench leaves more disorder than a real glass has, and the composition may really crystallise or unmix.", "cell": "Number 4 of 6. One cell's values scatter about the glass's.", "atoms_in_the_cell": {"Ge": 26, "Se": 34, "Te": 40}, "structure": {"method": "A learned potential's quench, last relaxed in r²SCAN+rVV10 by our DFT code.", "cubic_cell_side_angstrom": 14.965, "positions_angstrom": {"Ge": [[6.91, 13.95, 11.67], [7.4, 9.8, 3.35], [14.47, 9.96, 12.51], [5.98, 4.66, 9.9], [9.03, 13.37, 10.44], [8.54, 1.91, 4.97], [14.9, 7.15, 3.72], [8.95, 8.7, 6.83], [10.67, 1.24, 8.26], [10.54, 6.24, 0.64], [4.34, 12.42, 4.68], [4.04, 5.63, 12.92], [14.44, 1.33, 9.11], [1.1, 8.84, 0.68], [9.63, 13.82, 13.71], [11.61, 4.74, 13.95], [11.94, 1.25, 0.34], [8.28, 8.23, 0.02], [0.76, 12.53, 14.59], [10.22, 11.42, 4.94], [12.1, 3.62, 10.42], [6.39, 4.06, 4.29], [12.57, 8.88, 6.36], [0.58, 9.72, 8.83], [13.17, 4.21, 1.99], [8.0, 10.72, 12.37]], "Se": [[11.62, 5.56, 11.74], [6.49, 2.57, 6.1], [10.58, 8.61, 0.48], [8.18, 5.91, 0.52], [8.79, 11.04, 6.79], [13.86, 0.56, 14.09], [4.16, 3.65, 8.67], [11.42, 13.33, 5.46], [8.39, 14.74, 3.94], [9.06, 11.0, 10.26], [12.63, 14.9, 8.46], [12.54, 1.98, 2.52], [11.54, 5.77, 2.74], [10.44, 2.66, 14.11], [7.85, 8.38, 12.66], [10.63, 14.29, 0.83], [13.64, 11.5, 14.1], [10.04, 2.45, 10.2], [0.4, 8.0, 13.55], [9.33, 11.51, 14.16], [8.93, 11.55, 2.94], [7.6, 0.1, 13.64], [8.38, 3.53, 3.17], [14.16, 8.77, 2.14], [2.23, 10.96, 0.64], [13.59, 6.85, 5.68], [6.54, 9.35, 1.19], [5.1, 6.57, 11.0], [11.51, 9.52, 4.33], [13.82, 4.55, 14.71], [10.95, 7.93, 7.86], [4.29, 7.66, 14.06], [13.9, 2.32, 11.26], [10.9, 14.1, 11.73]], "Te": [[5.46, 0.39, 10.05], [13.86, 10.97, 7.24], [7.0, 3.05, 11.7], [1.93, 2.75, 0.21], [0.06, 14.48, 1.21], [1.36, 11.01, 10.99], [1.71, 4.74, 12.14], [5.51, 3.68, 13.95], [8.11, 5.49, 8.65], [2.86, 1.77, 2.64], [3.38, 0.92, 13.69], [7.13, 8.07, 8.52], [10.65, 2.82, 6.21], [3.01, 9.41, 7.87], [8.88, 14.34, 8.02], [5.63, 11.8, 12.36], [4.36, 4.11, 2.64], [2.4, 0.9, 6.85], [5.0, 12.83, 8.75], [5.05, 13.05, 2.23], [5.33, 9.99, 4.95], [1.83, 11.87, 5.38], [6.21, 0.48, 2.68], [13.03, 13.39, 3.36], [1.76, 13.88, 12.55], [2.24, 8.06, 4.45], [5.67, 13.95, 6.3], [3.12, 6.73, 8.34], [8.62, 7.57, 4.36], [1.4, 14.52, 9.01], [0.42, 14.2, 4.86], [3.09, 2.69, 10.9], [12.57, 9.25, 10.91], [2.97, 5.71, 5.64], [14.38, 7.56, 9.72], [0.38, 4.59, 3.31], [3.18, 7.45, 1.42], [0.25, 3.05, 7.35], [12.76, 4.5, 8.1], [6.02, 6.57, 4.96]]}}, "density": {"method": "The volume that VASP's r²SCAN+rVV10 gave after the learned potential's quench.", "known_error": "It was about 4% under the measured density in 32 chalcogenide glasses and films.", "g_per_cm3": 4.79}, "thermal_conductivity": {"method": "Calculated by the harmonic theory of Allen and Feldman, in r²SCAN+rVV10 without spin, by our plane-wave PAW DFT code. That relaxed the cell's atoms again at its volume, to 0.003 eV/Å, and found its force constants by perturbation theory, at 300 eV and Γ. They were interpolated to 4×4×4 wavevectors, with the long-ranged forces of the Born charges. A mode's diffusivity sums its couplings to the others by the heat flux, and we gave that sum's delta function a Gaussian's standard deviation of 0.32 meV, which is four spacings of the lower half of the modes. The modes have Bose–Einstein statistics, and the structure is frozen at every temperature. Anharmonicity, the long free paths of sound waves, any electrons' heat and a film's interfaces are left out.", "known_error": "It usually reads low, and it failed its check on changes. For about 35 chalcogenide glasses and films at room temperature, it gave a median of about 0.75 of the measured value, and 0.6 to 1.15 for eight in ten. Most bulk selenides read about 0.7, as did Ge₂Sb₂Te₅, the best-measured film, while one laboratory's films and two Te-rich glasses mostly read high. It followed the changes among bulk Ge–Ga–Se glasses, but among like tellurides it did worse than assuming none. Other temperatures are unchecked, and many such glasses soften or crystallise below 600 K.", "at_300_k_w_per_m_k": 0.127, "along_x_y_and_z_at_300_k_w_per_m_k": [0.118, 0.133, 0.129], "by_temperature_w_per_m_k": {"100 K": 0.118, "150 K": 0.123, "200 K": 0.125, "250 K": 0.126, "300 K": 0.127, "400 K": 0.127, "500 K": 0.128, "600 K": 0.128}}, "dielectric_response": {"method": "Perturbation theory in r²SCAN+rVV10 by our DFT code, on one shifted k-point, with the ions' part from the harmonic modes at Γ. One soft mode can dominate that part in a cell.", "known_error": "These weren't checked against measurements, and defect levels in a quenched cell's gap can inflate them. In 99 chalcogenide cells the electronic constant was a median 6% above that of a method in VASP, and the static one 9%. In this cell, the program warned that the k-points may be too few for this response.", "electronic_dielectric_constant": 9.52, "static_dielectric_constant": 15.5, "mean_born_charges_e": {"Ge": 2.35, "Se": -1.51, "Te": -0.25}}, "run_times": ["r²SCAN+rVV10 relaxation, perturbation theory with a field and Allen–Feldman sums in our DFT code (100 atoms): 2,734 s on 16 vCPUs (AMD EPYC)."]}